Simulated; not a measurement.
{"formula": "Ti3Si", "space_group": "Pmmn", "property": "Bader charges", "method": {"name": "r²SCAN, with Bader's analysis of the density", "program": "our DFT code", "known_error": "In our tests on over 100 crystals, our DFT code's and VASP's mean charges of an element differed by 0.01 e in the median, and by about 0.3 e at most, in perchlorates, where our DFT code's match a calculation with all the electrons."}, "notes": ["Sites are numbered by element in the order of the structure's list, and are given only where an element's atoms differ by 0.05 e or more.", "A Bader charge is not an oxidation state: in a salt it's usually smaller, and in an alloy it also counts how the atoms share the space.", "Our own script averages the atoms' charges, and gives any maximum of the density on a bond between two like atoms of a non-metal or metalloid to those atoms.", "Electrons between the atoms, as in an electride, count as an atom's unless the density has a maximum there."], "values": {"mean_charges_e": {"Ti": 0.67, "Si": -2.01}, "charges_of_unlike_sites_e": {"Ti1": 0.78, "Ti2": 0.61}, "mean_basin_volumes_Å3": {"Ti": 12.9, "Si": 22.9}}, "structure": {"origin_choice": 2, "cell": {"a": 4.475, "b": 5.398, "c": 5.113}, "sites": [["Ti", "2a", 0.25, 0.25, 0.1188], ["Ti", "4e", 0.25, 0.0029, 0.6495], ["Si", "2b", 0.25, 0.75, 0.1745]], "relaxed_in": "r²SCAN", "starting_structure": "a calculated one from the Open Quantum Materials Database"}, "ground_state": {"method": "r²SCAN", "program": "our DFT code", "energy_above_hull_meV_per_atom": 56, "magnetic_order": "none"}, "notes_on_the_results": {"notes": ["The remaining notes are on the crystal's structure and ground state.", "Another structure of this formula, one from the Materials Project in space group P4_2/n, lies 48 meV per atom below the crystal."]}, "run_times": {"this_property": ["Our DFT code, r²SCAN single point with Bader charges (8 atoms, 672 k-points): 37 s on 4 vCPUs (Intel Xeon)."]}}